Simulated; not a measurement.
{"material": "amorphous SiO₂/largely crystalline HfO₂ with an oxide layer of 75% Nd and 25% Dy", "family": "dipole layers between amorphous silica and largely crystalline hafnia", "design": {"dopant": "Dy", "codopant": "Nd", "share": 75}, "added_cations_1e14_per_cm2": {"Dy": 1.81, "Nd": 5.44}, "method": "Learned potentials made this structure. NEP89 quenched the two films, and PET-MAD relaxed them, and then, with every mass set to 25 u, melted the middle of the stack at 5000 K, held it at 3200 K for 4.5 ps, cooled it to 1400 K in 9 ps and then to 100 K, and relaxed it. r²SCAN in our DFT code at 500 eV (PAW, Γ point, dipole correction) then relaxed it for up to 12 steps, towards 0.12 eV/Å. Atoms tagged 0 stayed where the potentials put them, and those tagged 2 moved as one body. The undoped stacks' and crystalline oxides' values were calculated beforehand in our DFT code, with the same PAW files. A threshold shift is the vacuum step of a blank, which is the same stack with a layer of HfO₂, less this stack's. The learned potential is poor for open 4f shells, so it melted Y in place of Dy, and only the DFT relaxation tells the two apart. There Dy is trivalent, with its 4f electrons held in the core, so their levels are left out of the gap. The learned potential is poor for open 4f shells, so it melted La in place of Nd, and only the DFT relaxation tells the two apart. There Nd is trivalent, with its 4f electrons held in the core, so their levels are left out of the gap.", "check_against_measurements": "This method missed its check: for six elements, differences between mean shifts were 0.32 V off, where 0.25 was allowed and predicting no change gives 0.44. That supports a large change's direction, and not its size. The other quantities are unchecked. Measured with Dy alone, in other stacks: about −0.25 V from a 1 nm cap, of which an unknown share reached the interface (Van Elshocht et al., Journal of Vacuum Science and Technology B 27, 209, 2009). No measured shift was compared for Nd.", "limits": "There is no silicon channel, gate metal or fixed charge, and the layer was put at the interface by hand. The potentials have no explicit long-range electrostatics. PET-MAD's energies favour large dipoles more than r²SCAN's do, so it probably exaggerates differences between layers. The slab's free faces can set its gap. The melt's height is fixed by an assumed volume for each oxide, which the added thickness mostly repeats.", "note": "This is one small glass. Its step scatters from glass to glass by 0.6 to 1.2 V, depending on the layer, so only the mean of many is a prediction. A state's shares are as our DFT code divides it among the atoms, and another division would give other shares.", "caution": "Some of these results are doubtful; see the notes after them.", "zero_of_the_shifts": "The blank only adds HfO₂ to HfO₂, which should shift nothing, yet its vacuum step lies 0.26 ± 0.05 V from that of the stack with no layer, for an unknown cause. So the zero of these shifts is unsure by about that much, and those from the blank were mostly more negative than the measured ones.", "threshold_shift_of_all_cells_V": {"mean": -0.584, "standard_error": 0.072, "cells": 128, "mean_from_the_stack_with_no_layer": -0.319}, "r2SCAN": {"vacuum_step_hafnia_less_silica_eV": -2.034, "slab_gap_eV": 3.709, "highest_filled_state_shares": {"O": 0.94, "Si": 0.02, "Hf": 0.0, "Nd": 0.02, "Dy": 0.02}, "lowest_empty_state_shares": {"O": 0.39, "Si": 0.0, "Hf": 0.51, "Nd": 0.09, "Dy": 0.0}, "threshold_shift_V": 0.739, "largest_force_left_eV_per_angstrom": 0.083, "dopants": {"Dy": {"effective_coordination_number": 5.59, "oxygen_bond_angstrom": 2.283, "share_of_its_oxygens_on_Si": 0.27, "share_of_its_oxygens_on_Hf": 0.64}, "Nd": {"effective_coordination_number": 5.35, "oxygen_bond_angstrom": 2.365, "share_of_its_oxygens_on_Si": 0.46, "share_of_its_oxygens_on_Hf": 0.42}}, "Si_O_Si_bridges": 43, "oxygens_on_one_Si": 10, "O_O_bonds": 0}, "structure_from_the_learned_potentials": {"cell_angstrom": [10.5, 10.5, 29.0], "elements": "O O Si O O O O Si O O O Si O O O Si O Si Si O O O O O O O Si O Si Si O O O Si O O Si O Si O Si O O O O Si O O Si O Si O O O O Si O O Si O O Si Si O O Si Si O Si Si O O O O Hf O O O O O O O O O Hf Hf O Hf Hf O O Hf O Hf O O O Hf O Hf Hf O O O O O O Hf Hf O O O Hf Hf O O Hf O Hf O O Hf O O O Hf O O O O Hf Hf O Hf O O O Hf O O O O Hf Hf O Nd O O O Nd Nd O O O Nd Dy Nd O O Nd O O O Dy", "tags": "10001001100001100100101100100110101011111001100111110011100001001111001122121112221222121112211211212121222122111212121122221221111222112111212111111111111111111111", "positions_angstrom": [[6.293, 9.316, 9.951], [10.329, 9.98, 5.382], [3.38, 1.358, 6.085], [6.757, 5.049, 8.279], [1.047, 9.112, 12.583], [6.169, 8.656, 5.582], [4.841, 9.188, 7.764], [4.464, 8.754, 13.561], [8.001, 5.94, 12.603], [3.032, 5.545, 5.157], [8.821, 7.913, 5.458], [7.364, 7.682, 6.125], [7.902, 3.769, 6.31], [8.792, 9.799, 9.063], [2.628, 2.519, 10.063], [0.332, 0.782, 6.2], [10.494, 8.426, 7.49], [3.943, 2.168, 9.143], [10.331, 9.633, 8.579], [9.469, 2.91, 8.306], [9.117, 4.89, 10.322], [4.723, 3.605, 8.906], [5.323, 7.059, 8.874], [4.789, 1.055, 9.914], [10.488, 4.592, 6.602], [1.016, 7.548, 5.191], [10.101, 3.776, 9.607], [3.54, 8.05, 5.819], [9.413, 3.357, 6.745], [3.493, 7.05, 11.201], [7.978, 7.292, 10.083], [0.295, 0.471, 7.804], [0.189, 2.878, 10.814], [10.304, 8.426, 5.86], [3.906, 5.57, 10.7], [1.853, 0.997, 5.765], [1.984, 10.412, 13.034], [5.969, 9.176, 13.161], [3.169, 3.861, 13.872], [1.878, 7.069, 11.138], [1.714, 2.601, 11.383], [9.912, 2.078, 5.878], [6.963, 6.157, 5.822], [6.411, 5.513, 10.462], [0.827, 4.692, 9.067], [3.625, 4.202, 5.923], [1.872, 6.428, 7.322], [3.597, 10.065, 12.897], [6.808, 6.488, 9.015], [3.86, 8.412, 10.316], [5.113, 4.485, 10.306], [1.623, 1.134, 12.083], [3.558, 1.579, 7.692], [3.666, 2.724, 5.233], [5.423, 3.353, 11.432], [5.022, 8.597, 9.209], [4.461, 4.786, 13.688], [4.324, 0.111, 5.618], [2.386, 6.914, 5.839], [5.187, 4.408, 6.29], [7.48, 7.823, 7.725], [7.88, 9.07, 10.162], [4.714, 9.126, 6.163], [2.556, 3.998, 7.146], [1.723, 0.074, 14.616], [0.744, 8.187, 11.253], [8.744, 6.187, 11.207], [2.21, 4.536, 15.048], [6.7, 4.818, 6.667], [1.29, 4.928, 7.558], [9.923, 7.274, 11.602], [0.611, 9.141, 9.942], [6.266, 5.704, 23.779], [1.016, 8.458, 22.018], [4.579, 0.615, 19.633], [1.008, 5.73, 21.827], [1.32, 4.626, 18.131], [4.716, 7.429, 18.511], [10.44, 6.79, 17.954], [4.52, 8.46, 22.007], [4.519, 0.484, 21.822], [6.267, 0.454, 23.774], [9.103, 9.826, 14.967], [2.764, 5.705, 23.773], [9.769, 9.578, 22.316], [8.015, 1.741, 23.411], [2.731, 4.536, 20.22], [8.015, 6.99, 23.408], [1.035, 0.598, 19.66], [2.788, 1.767, 20.005], [8.197, 2.196, 17.84], [4.516, 1.742, 23.405], [4.515, 3.208, 22.016], [9.551, 8.459, 18.808], [6.258, 4.944, 20.049], [9.766, 8.142, 23.843], [4.28, 8.838, 15.149], [7.981, 0.746, 19.605], [6.264, 8.145, 23.83], [4.355, 5.876, 19.685], [4.516, 6.994, 23.4], [7.423, 7.203, 15.738], [6.264, 2.895, 23.84], [6.252, 9.923, 20.092], [1.012, 3.205, 22.015], [9.763, 5.7, 23.779], [8.022, 8.454, 22.018], [0.873, 5.922, 19.719], [9.762, 4.324, 22.309], [9.763, 2.893, 23.836], [4.311, 4.597, 18.179], [9.77, 4.491, 20.006], [8.12, 5.884, 19.753], [2.763, 4.326, 22.309], [2.53, 7.038, 19.752], [2.77, 8.144, 23.83], [2.898, 8.442, 18.353], [9.77, 0.452, 23.788], [1.126, 5.612, 16.273], [4.187, 9.951, 17.931], [2.764, 2.894, 23.836], [2.769, 9.577, 22.305], [8.022, 0.479, 21.831], [4.517, 5.73, 21.823], [9.775, 7.097, 20.33], [1.014, 1.741, 23.408], [2.771, 0.453, 23.772], [8.048, 4.841, 18.007], [3.988, 7.439, 12.716], [10.173, 6.599, 15.247], [9.884, 3.235, 18.282], [6.266, 4.326, 22.31], [8.013, 3.201, 22.016], [1.013, 6.992, 23.407], [0.922, 9.524, 18.146], [9.81, 9.832, 20.241], [8.014, 5.729, 21.827], [2.797, 3.199, 18.613], [9.798, 1.774, 19.804], [2.768, 9.75, 20.102], [1.012, 0.483, 21.827], [8.324, 9.949, 18.078], [6.273, 9.577, 22.305], [8.467, 5.522, 16.109], [3.693, 2.376, 14.287], [5.79, 0.86, 11.86], [6.266, 1.909, 19.693], [10.039, 4.14, 16.391], [7.726, 7.499, 18.743], [4.0, 0.745, 15.764], [8.057, 1.487, 15.31], [4.324, 2.044, 17.9], [2.211, 3.664, 12.501], [7.03, 2.086, 13.372], [8.067, 8.288, 13.636], [6.433, 4.251, 13.211], [6.309, 8.759, 17.188], [7.333, 4.157, 15.33], [2.177, 7.379, 16.731], [0.542, 8.923, 15.679], [6.268, 0.466, 16.063], [8.205, 9.564, 11.629], [1.11, 2.037, 18.054], [6.227, 3.402, 18.146]]}, "structure_after_r2SCAN": {"cell_angstrom": [10.5, 10.5, 29.0], "elements": "O O Si O O O O Si O O O Si O O O Si O Si Si O O O O O O O Si O Si Si O O O Si O O Si O Si O Si O O O O Si O O Si O Si O O O O Si O O Si O O Si Si O O Si Si O Si Si O O O O Hf O O O O O O O O O Hf Hf O Hf Hf O O Hf O Hf O O O Hf O Hf Hf O O O O O O Hf Hf O O O Hf Hf O O Hf O Hf O O Hf O O O Hf O O O O Hf Hf O Hf O O O Hf O O O O Hf Hf O Nd O O O Nd Nd O O O Nd Dy Nd O O Nd O O O Dy", "tags": "10001001100001100100101100100110101011111001100111110011100001001111001122121112221222121112211211212121222122111212121122221221111222112111212111111111111111111111", "positions_angstrom": [[6.243, 9.302, 9.941], [10.329, 9.98, 5.382], [3.38, 1.358, 6.085], [6.757, 5.049, 8.279], [1.068, 9.084, 12.554], [6.169, 8.656, 5.582], [4.841, 9.188, 7.764], [4.424, 8.75, 13.429], [7.966, 5.906, 12.601], [3.032, 5.545, 5.157], [8.821, 7.913, 5.458], [7.364, 7.682, 6.125], [7.902, 3.769, 6.31], [8.774, 9.788, 9.019], [2.567, 2.534, 9.954], [0.332, 0.782, 6.2], [10.494, 8.426, 7.49], [3.937, 2.166, 9.137], [10.331, 9.633, 8.579], [9.469, 2.91, 8.306], [9.092, 4.917, 10.292], [4.723, 3.605, 8.906], [5.301, 7.051, 8.873], [4.736, 1.028, 9.912], [10.488, 4.592, 6.602], [1.016, 7.548, 5.191], [10.076, 3.796, 9.584], [3.54, 8.05, 5.819], [9.413, 3.357, 6.745], [3.397, 7.026, 11.119], [7.916, 7.299, 10.102], [0.295, 0.471, 7.804], [0.125, 2.87, 10.778], [10.304, 8.426, 5.86], [3.842, 5.564, 10.621], [1.853, 0.997, 5.765], [1.99, 10.433, 12.898], [5.932, 9.131, 13.017], [3.115, 3.941, 13.703], [1.778, 7.008, 11.071], [1.668, 2.602, 11.275], [9.912, 2.078, 5.878], [6.963, 6.157, 5.822], [6.366, 5.486, 10.474], [0.81, 4.708, 9.065], [3.625, 4.202, 5.923], [1.872, 6.428, 7.322], [3.609, 10.115, 12.788], [6.784, 6.486, 9.011], [3.748, 8.39, 10.232], [5.054, 4.474, 10.288], [1.582, 1.116, 11.938], [3.558, 1.579, 7.692], [3.666, 2.724, 5.233], [5.294, 3.31, 11.392], [4.97, 8.585, 9.199], [4.365, 4.914, 13.511], [4.324, 0.111, 5.618], [2.386, 6.914, 5.839], [5.187, 4.408, 6.29], [7.48, 7.823, 7.725], [7.839, 9.086, 10.115], [4.714, 9.126, 6.163], [2.556, 3.998, 7.146], [1.711, 0.144, 14.47], [0.696, 8.167, 11.228], [8.698, 6.18, 11.2], [2.079, 4.584, 14.827], [6.7, 4.818, 6.667], [1.29, 4.928, 7.558], [9.838, 7.32, 11.607], [0.588, 9.153, 9.949], [5.98, 5.787, 23.325], [0.73, 8.541, 21.564], [4.334, 0.74, 19.191], [0.722, 5.813, 21.373], [1.009, 4.695, 17.718], [4.459, 7.5, 18.11], [10.104, 6.829, 17.503], [4.234, 8.543, 21.553], [4.233, 0.568, 21.368], [5.981, 0.537, 23.32], [8.986, 9.836, 14.751], [2.478, 5.788, 23.319], [9.483, 9.661, 21.862], [7.729, 1.824, 22.957], [2.461, 4.597, 19.764], [7.729, 7.072, 22.955], [0.761, 0.668, 19.2], [2.518, 1.849, 19.543], [7.988, 2.248, 17.387], [4.23, 1.825, 22.951], [4.229, 3.291, 21.562], [9.257, 8.538, 18.344], [5.982, 5.032, 19.597], [9.48, 8.225, 23.389], [4.21, 8.831, 15.012], [7.702, 0.839, 19.142], [5.978, 8.228, 23.376], [4.096, 5.915, 19.228], [4.23, 7.078, 22.946], [7.159, 7.255, 15.416], [5.978, 2.978, 23.386], [5.98, 10.026, 19.66], [0.726, 3.288, 21.562], [9.477, 5.784, 23.325], [7.736, 8.538, 21.564], [0.59, 6.013, 19.285], [9.475, 4.407, 21.855], [9.477, 2.976, 23.382], [4.04, 4.665, 17.711], [9.51, 4.581, 19.606], [7.837, 5.969, 19.328], [2.477, 4.409, 21.855], [2.259, 7.1, 19.325], [2.484, 8.227, 23.376], [2.66, 8.505, 17.963], [9.484, 0.535, 23.334], [0.851, 5.678, 15.867], [3.949, 10.025, 17.569], [2.478, 2.977, 23.382], [2.483, 9.66, 21.851], [7.736, 0.562, 21.377], [4.231, 5.812, 21.369], [9.506, 7.202, 19.883], [0.728, 1.824, 22.954], [2.485, 0.536, 23.318], [7.85, 4.877, 17.638], [3.863, 7.462, 12.624], [9.938, 6.735, 14.826], [9.621, 3.325, 17.882], [5.98, 4.409, 21.856], [7.727, 3.284, 21.562], [0.727, 7.074, 22.953], [0.652, 9.582, 17.676], [9.537, 9.912, 19.777], [7.728, 5.812, 21.373], [2.518, 3.275, 18.144], [9.528, 1.87, 19.379], [2.453, 9.824, 19.667], [0.726, 0.566, 21.373], [8.02, 10.024, 17.648], [5.987, 9.66, 21.851], [8.205, 5.582, 15.77], [3.687, 2.493, 14.145], [5.866, 0.793, 11.774], [6.004, 2.012, 19.127], [9.767, 4.216, 15.938], [7.434, 7.575, 18.324], [3.861, 0.764, 15.487], [7.947, 1.386, 15.116], [4.037, 2.119, 17.429], [2.151, 3.682, 12.363], [7.056, 2.126, 13.192], [8.024, 8.252, 13.467], [6.324, 4.237, 13.074], [6.025, 8.8, 16.815], [6.923, 4.166, 15.287], [1.919, 7.401, 16.374], [0.456, 8.946, 15.309], [6.077, 0.468, 15.746], [8.143, 9.658, 11.559], [0.826, 2.106, 17.616], [5.964, 3.488, 17.468]]}, "notes_on_the_results": {"known_limit": "Where our DFT code holds a lanthanide's 4f shell in the core, it uses pslibrary's PAW files with an added f projector. That projector was set by agreement with VASP, so a repeat in VASP isn't wholly independent. "}, "run_times": ["melt and quench of 2 cells with the learned potential PET-MAD, 64 runs (164 atoms): 2,217 to 6,336 s each on 4 vCPUs (AMD EPYC, Intel Xeon).", "r²SCAN relaxation in our DFT code, 128 runs (164 atoms): 153 to 1,060 s each on 16 vCPUs (AMD EPYC, Intel Xeon).", "HSE06 single point in our DFT code, 4 runs (164 atoms): 430 to 1,171 s each on 16 vCPUs (AMD EPYC, Intel Xeon)."]}